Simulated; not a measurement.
{"formula": "Cu2O", "space_group": "I4_1/amd", "property": "shifts of the vibrations at Γ with pressure", "method": {"name": "harmonic modes at Γ, from force constants by perturbation theory in r²SCAN, in cells with 1% less and more volume, with the shape and atoms relaxed", "program": "The DFT code, with our own scripts for the modes and their slopes", "known_error": "In our tests on 14 insulators without moments, half of 62 measured slopes, all under 10 cm⁻¹ per GPa, were met within 0.4, and nine in ten within 1.1."}, "notes": ["A Grüneisen parameter is −d ln ν/d ln V, and a slope is that times the frequency over the bulk modulus, both at zero pressure and 0 K.", "In our tests, two codes' Grüneisen parameters differed by up to 0.15 for lines above 170 cm⁻¹, and mostly by up to 0.4 for those from 90 to 150, and none under 90 was compared. For a line near 90 cm⁻¹ that pressure softens fast, they were −5.9 and −4.4.", "Polar modes are taken at their transverse frequencies.", "The remaining notes are on the crystal's structure and ground state.", "r²SCAN binds monovalent Cu in oxides too weakly against divalent Cu and the metal, by about 0.1 eV for each Cu atom in our test against measurement. So it makes Cu₂O unstable against CuO and Cu, though the real one is stable.", "r²SCAN puts Cu's and Ag's filled d levels too high, so such a compound's gap is typically 0.8 to 1.5 eV too narrow, and can close."], "caution": "The crystal's structure or ground state is in some doubt; see the notes after the results.", "structure": {"origin_choice": 2, "cell": {"a": 3.702, "c": 10.151}, "sites": [["Cu", "8e", 0, 0.25, 0.1538], ["O", "4a", 0, 0.75, 0.125]], "relaxed_in": "r²SCAN", "starting_structure": "a calculated one from the Open Quantum Materials Database"}, "values": {"highest_mode_slope_cm-1_per_GPa": 2.4, "highest_mode_gruneisen_parameter": 0.22, "least_gruneisen_parameter_of_modes_from_50_cm-1": -4.2, "modes": [{"frequency_cm-1": 53, "symmetry": "B2u", "allowed_in": "neither Raman nor infrared", "gruneisen_parameter": -1.4, "slope_cm-1_per_GPa": -1.3, "kinetic_energy_and_motion": "Cu 100%"}, {"frequency_cm-1": 73, "symmetry": "Eg", "allowed_in": "Raman", "gruneisen_parameter": 4.1, "slope_cm-1_per_GPa": 5.0, "kinetic_energy_and_motion": "Cu 91%"}, {"frequency_cm-1": 106, "symmetry": "B1g", "allowed_in": "Raman", "gruneisen_parameter": 4.1, "slope_cm-1_per_GPa": 7.2, "kinetic_energy_and_motion": "Cu 100%"}, {"frequency_cm-1": 112, "symmetry": "A1g", "allowed_in": "Raman", "gruneisen_parameter": 2.3, "slope_cm-1_per_GPa": 4.3, "kinetic_energy_and_motion": "Cu 100%"}, {"frequency_cm-1": 128, "symmetry": "Eu", "allowed_in": "infrared", "gruneisen_parameter": -0.2, "slope_cm-1_per_GPa": -0.4, "kinetic_energy_and_motion": "Cu 92%"}, {"frequency_cm-1": 142, "symmetry": "Eg", "allowed_in": "Raman", "gruneisen_parameter": 0.7, "slope_cm-1_per_GPa": 1.8, "kinetic_energy_and_motion": "Cu 91%"}, {"frequency_cm-1": 171, "symmetry": "A2u", "allowed_in": "infrared", "gruneisen_parameter": -4.2, "slope_cm-1_per_GPa": -12.0, "kinetic_energy_and_motion": "O 89%"}, {"frequency_cm-1": 248, "symmetry": "B1g", "allowed_in": "Raman", "gruneisen_parameter": 0.29, "slope_cm-1_per_GPa": 1.2, "kinetic_energy_and_motion": "O 100%"}, {"frequency_cm-1": 645, "symmetry": "Eu", "allowed_in": "infrared", "gruneisen_parameter": 0.19, "slope_cm-1_per_GPa": 2.0, "kinetic_energy_and_motion": "O 80%, Cu 20%; stretches Cu–O"}, {"frequency_cm-1": 645, "symmetry": "Eg", "allowed_in": "Raman", "gruneisen_parameter": 0.22, "slope_cm-1_per_GPa": 2.4, "kinetic_energy_and_motion": "O 82%, Cu 18%; stretches Cu–O"}], "bulk_modulus_GPa": 60, "percent_change_of_axes_for_1_percent_of_volume": {"a": -0.02, "c": 1.05}}, "measured": ["Measured on Cu2O (Cu2O type, Pn-3m): bulk modulus 111.96 GPa (adiabatic, Hill average from single-crystal elastic constants, ultrasonic pulse).", "Measured on Cu2O (Pn-3m): bulk modulus 111.96 GPa (298 K, adiabatic).", "Measured on Cu2O (cuprite, simple cubic, Pn-3m): bulk modulus 112 GPa (quoted earlier experiment)."], "ground_state": {"method": "r²SCAN", "program": "dft", "energy_above_hull_meV_per_atom": 126, "magnetic_order": "none"}, "notes_on_the_results": {"notes": ["A separate calculation of its harmonic spectrum, by frozen waves, found no imaginary mode at its own wavevectors.", "The remaining notes are on the crystal's structure and ground state.", "The crystal's relaxation began in space group P4_32_12 with 12 atoms in the primitive cell, and ended within 0.03 Å of the higher symmetry of space group I4_1/amd.", "Another structure of this formula, a measured one (COD 9007497) in space group Pn-3m, lies 100 meV per atom below the crystal."]}, "run_times": {"this_property": ["r²SCAN relaxation in a fixed cell, 5 runs (6 atoms, 576 k-points): from 6 s (1 step) to 11 s (3 steps) on 4 vCPUs (AMD EPYC), summing to 45 s.", "r²SCAN DFPT Γ-point phonons with their ground state, 4 runs (6 atoms): from 27 s (576 k-points) to 68 s (2,048 k-points) on 16 vCPUs (Intel Xeon), summing to 3.5 min.", "Together these used 58 vCPU-minutes."]}}